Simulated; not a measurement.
{"material": "amorphous SiO₂/largely crystalline HfO₂ with an oxide layer of 75% Gd and 25% V", "family": "dipole layers between amorphous silica and largely crystalline hafnia", "design": {"dopant": "V", "codopant": "Gd", "share": 75}, "added_cations_1e14_per_cm2": {"Gd": 5.44, "V": 1.81}, "method": "Learned potentials made this structure. NEP89 quenched the two films, and PET-MAD relaxed them, and then, with every mass set to 25 u, melted the middle of the stack at 5000 K, held it at 3200 K for 4.5 ps, cooled it to 1400 K in 9 ps and then to 100 K, and relaxed it. r²SCAN in VASP at 420 eV (PAW, Γ point, dipole correction) then relaxed it for up to 12 steps, towards 0.12 eV/Å. Atoms tagged 0 stayed where the potentials put them, and those tagged 2 moved as one body. A threshold shift is the vacuum step of a blank, which is the same stack with a layer of HfO₂, less this stack's. The learned potential is poor for open 4f shells, so it melted Y in place of Gd, and only the DFT relaxation tells the two apart. There Gd is trivalent, with its 4f electrons held in the core, so their levels are left out of the gap. Our DFT code has no PAW file of Eu, Gd or Yb with 4f in the core, so VASP calculated these cells. The undoped ones are our DFT code's.", "check_against_measurements": "This method missed its check: for six elements, differences between mean shifts were 0.32 V off, where 0.25 was allowed and predicting no change gives 0.44. That supports a large change's direction, and not its size. The other quantities are unchecked. Measured with Gd alone, in other stacks: about −0.35 V from a cap of unknown dose, though +0.11 V without the gate's silicon overlayer (Caraveo-Frescas et al., Applied Physics Letters, 2012). No measured shift was compared for V.", "limits": "There is no silicon channel, gate metal or fixed charge, and the layer was put at the interface by hand. The potentials have no explicit long-range electrostatics. PET-MAD's energies favour large dipoles more than r²SCAN's do, so it probably exaggerates differences between layers. The slab's free faces can set its gap. The melt's height is fixed by an assumed volume for each oxide, which the added thickness mostly repeats.", "note": "This is one small glass. Its step scatters from glass to glass by 0.6 to 1.2 V, depending on the layer, so only the mean of many is a prediction. A state's shares are of its weight inside VASP's PAW spheres, and another division would give other shares.", "zero_of_the_shifts": "The blank only adds HfO₂ to HfO₂, which should shift nothing, yet its vacuum step lies 0.26 ± 0.05 V from that of the stack with no layer, for an unknown cause. So the zero of these shifts is unsure by about that much, and those from the blank were mostly more negative than the measured ones.", "threshold_shift_of_all_cells_V": {"mean": -0.349, "standard_error": 0.066, "cells": 128, "mean_from_the_stack_with_no_layer": -0.084}, "r2SCAN": {"vacuum_step_hafnia_less_silica_eV": -1.826, "slab_gap_eV": 2.123, "highest_filled_state_shares": {"O": 0.98, "Si": 0.01, "Hf": 0.0, "V": 0.0, "Gd": 0.02}, "lowest_empty_state_shares": {"O": 0.17, "Si": 0.0, "Hf": 0.01, "V": 0.78, "Gd": 0.04}, "threshold_shift_V": 0.537, "largest_force_left_eV_per_angstrom": 0.153, "dopants": {"Gd": {"effective_coordination_number": 5.06, "oxygen_bond_angstrom": 2.29, "share_of_its_oxygens_on_Si": 0.6, "share_of_its_oxygens_on_Hf": 0.4}, "V": {"effective_coordination_number": 3.75, "oxygen_bond_angstrom": 1.718, "share_of_its_oxygens_on_Si": 0.0, "share_of_its_oxygens_on_Hf": 0.29}}, "Si_O_Si_bridges": 39, "oxygens_on_one_Si": 18, "O_O_bonds": 0}, "structure_from_the_learned_potentials": {"cell_angstrom": [10.5, 10.5, 29.0], "elements": "O O O Si O Si Si Si Si O O O Si O O Si O O Si O Si O O Si O Si O Si O Si O O O O O Si O O Si O Si O O O O O O Si O O O O O O O Si O Si Si Si Si O Si O O O O O Si O O O O Hf O Hf Hf O O O O O O O O O Hf Hf O O O Hf O Hf O O O O Hf O Hf O O O Hf O Hf Hf O O O O Hf Hf Hf O Hf Hf O Hf O O O Hf Hf Hf O O O Hf O Hf O O O O O O O O Hf O O O O O O V O Gd Gd O Gd V O O Gd O O O Gd O Gd O O O", "tags": "1010011110010111110000110000100011111101010100100001000111101011010101002212212212222111212111222221221121112122122111121111221212211121211112221111111111111111111111", "positions_angstrom": [[2.309, 4.957, 10.238], [8.64, 5.703, 7.349], [2.12, 9.753, 8.969], [5.654, 4.928, 6.54], [6.681, 10.021, 8.649], [6.263, 1.067, 8.915], [1.663, 6.212, 11.063], [2.864, 9.926, 13.069], [1.321, 4.609, 8.981], [6.353, 4.644, 7.986], [8.553, 8.902, 7.231], [10.485, 6.253, 10.936], [1.719, 0.686, 8.33], [6.585, 4.377, 13.48], [8.766, 8.626, 12.108], [5.808, 2.843, 13.137], [4.934, 0.704, 9.924], [8.884, 4.679, 12.114], [2.967, 1.622, 5.761], [2.766, 3.223, 5.45], [8.082, 9.222, 8.729], [2.188, 3.916, 7.819], [7.769, 7.859, 9.632], [9.539, 4.928, 10.639], [8.873, 7.211, 5.202], [7.969, 4.474, 8.196], [9.904, 9.843, 5.19], [2.728, 4.519, 6.404], [8.307, 6.377, 14.076], [0.227, 0.651, 5.731], [0.451, 7.987, 6.572], [4.494, 1.259, 5.268], [7.026, 6.588, 11.845], [9.011, 10.136, 9.672], [8.225, 4.838, 9.727], [2.862, 8.356, 9.154], [1.693, 1.667, 9.609], [6.321, 9.218, 11.345], [8.563, 2.838, 5.808], [3.64, 3.565, 19.424], [8.208, 5.837, 5.779], [7.281, 1.879, 9.806], [2.876, 1.287, 7.355], [5.115, 2.624, 14.667], [8.455, 3.114, 7.422], [5.592, 3.574, 5.674], [1.682, 8.887, 12.978], [9.53, 8.482, 6.018], [0.432, 0.506, 7.347], [6.58, 5.996, 5.731], [1.726, 0.815, 5.069], [2.207, 7.571, 10.417], [4.114, 5.325, 6.665], [0.811, 6.047, 8.358], [7.326, 1.817, 5.393], [7.537, 8.048, 11.243], [4.422, 0.973, 19.287], [2.86, 1.084, 18.795], [4.96, 9.667, 10.585], [1.43, 6.865, 7.106], [7.644, 5.455, 12.847], [1.761, 5.754, 5.955], [7.468, 7.273, 15.229], [0.042, 3.944, 9.772], [8.563, 4.352, 5.123], [3.75, 9.982, 11.649], [5.712, 1.647, 7.507], [4.424, 8.563, 9.544], [5.797, 2.002, 5.936], [4.574, 3.07, 12.132], [2.737, 7.598, 7.736], [9.898, 2.016, 5.427], [8.201, 3.069, 22.117], [9.675, 10.068, 23.502], [10.031, 1.998, 12.743], [9.677, 3.068, 23.502], [1.838, 8.318, 22.399], [6.953, 8.317, 20.322], [0.471, 4.816, 23.87], [2.951, 6.568, 22.114], [2.439, 1.005, 13.125], [5.672, 6.57, 21.92], [8.53, 1.319, 23.93], [3.278, 4.818, 23.928], [8.199, 6.571, 22.118], [8.594, 7.45, 16.375], [5.426, 2.899, 19.798], [2.43, 5.36, 14.484], [0.47, 8.318, 23.873], [3.842, 6.68, 14.264], [5.67, 10.068, 21.921], [5.947, 10.077, 19.727], [6.398, 4.826, 20.268], [0.362, 6.632, 19.806], [0.424, 3.067, 21.914], [5.719, 1.317, 23.877], [2.953, 3.068, 22.114], [8.53, 8.32, 23.931], [4.424, 3.067, 23.504], [4.469, 8.588, 19.715], [7.088, 1.319, 22.406], [3.277, 1.319, 23.927], [3.898, 6.226, 18.85], [9.033, 3.966, 19.801], [7.089, 4.819, 22.404], [6.149, 3.504, 18.052], [5.523, 6.787, 19.871], [0.335, 10.066, 19.62], [0.422, 10.067, 21.915], [6.827, 6.67, 18.386], [0.422, 6.568, 21.915], [8.531, 4.82, 23.93], [8.291, 8.224, 18.286], [7.086, 8.319, 22.407], [1.84, 4.816, 22.399], [0.875, 6.347, 15.074], [2.639, 4.672, 18.157], [4.786, 8.14, 15.12], [3.428, 4.664, 16.277], [4.422, 10.067, 23.505], [1.65, 8.21, 20.227], [9.346, 6.226, 18.535], [1.392, 4.87, 20.236], [7.728, 4.812, 18.613], [1.839, 1.318, 22.398], [9.675, 6.568, 23.502], [9.631, 8.436, 19.824], [5.719, 4.817, 23.875], [2.192, 10.08, 18.55], [4.422, 6.566, 23.504], [5.674, 3.067, 21.92], [2.964, 8.088, 18.459], [6.135, 6.437, 15.667], [1.509, 6.61, 18.072], [3.277, 8.318, 23.926], [0.731, 3.916, 17.884], [0.47, 1.319, 23.87], [6.757, 1.35, 20.298], [1.752, 3.271, 14.411], [9.878, 1.237, 19.498], [0.206, 3.044, 19.704], [2.95, 10.068, 22.115], [8.199, 10.069, 22.118], [5.718, 8.318, 23.88], [7.008, 9.7, 18.122], [1.697, 10.31, 15.804], [9.947, 9.262, 14.82], [0.062, 10.267, 15.983], [6.899, 1.766, 12.723], [8.411, 0.858, 11.398], [10.01, 5.409, 16.488], [1.864, 1.465, 20.092], [3.118, 1.611, 15.248], [0.032, 2.612, 14.224], [6.733, 8.604, 14.709], [4.006, 8.439, 16.864], [5.889, 4.299, 15.956], [9.698, 3.949, 14.649], [3.944, 9.799, 14.283], [10.063, 9.625, 17.61], [3.186, 1.78, 11.153], [1.804, 5.979, 12.626], [10.467, 7.732, 13.315], [2.793, 1.926, 17.428], [8.022, 4.558, 16.67], [10.16, 1.452, 15.528]]}, "structure_after_r2SCAN": {"cell_angstrom": [10.5, 10.5, 29.0], "elements": "O O O Si O Si Si Si Si O O O Si O O Si O O Si O Si O O Si O Si O Si O Si O O O O O Si O O Si O Si O O O O O O Si O O O O O O O Si O Si Si Si Si O Si O O O O O Si O O O O Hf O Hf Hf O O O O O O O O O Hf Hf O O O Hf O Hf O O O O Hf O Hf O O O Hf O Hf Hf O O O O Hf Hf Hf O Hf Hf O Hf O O O Hf Hf Hf O O O Hf O Hf O O O O O O O O Hf O O O O O O V O Gd Gd O Gd V O O Gd O O O Gd O Gd O O O", "tags": "1010011110010111110000110000100011111101010100100001000111101011010101002212212212222111212111222221221121112122122111121111221212211121211112221111111111111111111111", "positions_angstrom": [[2.304, 4.933, 10.236], [8.64, 5.703, 7.349], [2.126, 9.763, 8.981], [5.654, 4.928, 6.54], [6.681, 10.021, 8.649], [6.282, 1.077, 8.904], [1.684, 6.216, 11.038], [2.857, 9.962, 13.008], [1.312, 4.599, 8.974], [6.353, 4.644, 7.986], [8.553, 8.902, 7.231], [10.504, 6.279, 10.903], [1.719, 0.686, 8.33], [6.596, 4.427, 13.465], [8.744, 8.675, 12.088], [5.838, 2.896, 13.103], [4.957, 0.738, 9.915], [8.895, 4.76, 12.112], [2.967, 1.622, 5.761], [2.766, 3.223, 5.45], [8.082, 9.222, 8.729], [2.188, 3.916, 7.819], [7.758, 7.87, 9.636], [9.541, 4.961, 10.628], [8.873, 7.211, 5.202], [7.969, 4.474, 8.196], [9.904, 9.843, 5.19], [2.728, 4.519, 6.404], [8.304, 6.439, 14.071], [0.227, 0.651, 5.731], [0.451, 7.987, 6.572], [4.494, 1.259, 5.268], [7.001, 6.637, 11.858], [9.032, 10.134, 9.647], [8.221, 4.845, 9.729], [2.878, 8.368, 9.14], [1.643, 1.695, 9.58], [6.299, 9.24, 11.337], [8.563, 2.838, 5.808], [3.618, 3.634, 19.351], [8.208, 5.837, 5.779], [7.323, 1.886, 9.774], [2.876, 1.287, 7.355], [5.142, 2.658, 14.619], [8.455, 3.114, 7.422], [5.592, 3.574, 5.674], [1.679, 8.923, 12.926], [9.53, 8.482, 6.018], [0.432, 0.506, 7.347], [6.58, 5.996, 5.731], [1.726, 0.815, 5.069], [2.258, 7.562, 10.405], [4.114, 5.325, 6.665], [0.811, 6.047, 8.358], [7.326, 1.817, 5.393], [7.513, 8.084, 11.24], [4.404, 1.063, 19.237], [2.844, 1.17, 18.735], [4.96, 9.696, 10.552], [1.43, 6.865, 7.106], [7.646, 5.512, 12.844], [1.761, 5.754, 5.955], [7.456, 7.373, 15.184], [0.029, 3.955, 9.773], [8.563, 4.352, 5.123], [3.744, 10.009, 11.604], [5.712, 1.647, 7.507], [4.442, 8.593, 9.502], [5.797, 2.002, 5.936], [4.611, 3.131, 12.093], [2.737, 7.598, 7.736], [9.898, 2.016, 5.427], [8.148, 3.168, 22.028], [9.622, 10.167, 23.412], [10.115, 2.156, 12.636], [9.623, 3.167, 23.413], [1.784, 8.417, 22.309], [6.924, 8.409, 20.243], [0.417, 4.915, 23.78], [2.897, 6.667, 22.025], [2.415, 1.037, 13.058], [5.618, 6.669, 21.831], [8.476, 1.418, 23.841], [3.225, 4.917, 23.839], [8.146, 6.67, 22.029], [8.56, 7.568, 16.35], [5.401, 2.981, 19.731], [2.445, 5.434, 14.449], [0.417, 8.418, 23.783], [3.88, 6.71, 14.166], [5.617, 10.167, 21.832], [5.919, 10.17, 19.648], [6.374, 4.924, 20.201], [0.337, 6.74, 19.74], [0.371, 3.166, 21.825], [5.666, 1.417, 23.788], [2.9, 3.167, 22.024], [8.477, 8.419, 23.841], [4.371, 3.166, 23.415], [4.464, 8.68, 19.586], [7.035, 1.418, 22.316], [3.224, 1.418, 23.838], [3.855, 6.321, 18.814], [9.016, 4.04, 19.71], [7.036, 4.918, 22.315], [6.141, 3.585, 18.013], [5.492, 6.883, 19.789], [0.32, 10.16, 19.538], [0.368, 10.166, 21.826], [6.789, 6.753, 18.317], [0.369, 6.668, 21.826], [8.478, 4.92, 23.84], [8.246, 8.307, 18.253], [7.033, 8.419, 22.318], [1.786, 4.916, 22.309], [0.922, 6.445, 15.036], [2.623, 4.774, 18.126], [4.782, 8.177, 15.035], [3.396, 4.771, 16.25], [4.368, 10.167, 23.416], [1.624, 8.303, 20.158], [9.293, 6.33, 18.526], [1.366, 4.971, 20.168], [7.702, 4.903, 18.555], [1.785, 1.418, 22.309], [9.622, 6.668, 23.412], [9.619, 8.538, 19.753], [5.666, 4.916, 23.785], [2.193, 10.155, 18.501], [4.369, 6.666, 23.415], [5.621, 3.166, 21.831], [2.935, 8.17, 18.378], [6.123, 6.535, 15.619], [1.465, 6.699, 18.015], [3.224, 8.417, 23.837], [0.74, 3.993, 17.837], [0.417, 1.418, 23.78], [6.723, 1.441, 20.228], [1.817, 3.357, 14.314], [9.864, 1.325, 19.46], [0.182, 3.13, 19.639], [2.896, 10.168, 22.025], [8.145, 10.168, 22.028], [5.665, 8.417, 23.79], [6.986, 9.794, 18.056], [1.716, 10.299, 15.769], [9.93, 9.308, 14.757], [0.066, 10.321, 15.918], [6.943, 1.836, 12.688], [8.492, 0.9, 11.385], [10.018, 5.53, 16.458], [1.84, 1.555, 20.024], [3.142, 1.637, 15.171], [0.093, 2.722, 14.153], [6.714, 8.689, 14.634], [3.956, 8.432, 16.765], [5.849, 4.37, 15.918], [9.75, 4.061, 14.617], [3.933, 9.845, 14.229], [10.056, 9.729, 17.558], [3.186, 1.854, 11.1], [1.807, 5.985, 12.601], [10.463, 7.742, 13.243], [2.79, 1.978, 17.352], [8.004, 4.662, 16.627], [10.242, 1.523, 15.433]]}, "run_times": ["melt and quench of 2 cells with the learned potential PET-MAD, 64 runs (166 atoms): 2,123 to 7,068 s each on 4 vCPUs (AMD EPYC, Intel Xeon).", "r²SCAN relaxation in VASP, 128 runs (166 atoms): 1,186 to 7,533 s each on 16 vCPUs (AMD EPYC, Intel Xeon).", "HSE06 single point in VASP, 4 runs (166 atoms): 1,596 to 2,105 s each on 16 vCPUs (AMD EPYC)."]}